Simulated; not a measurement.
{"property": "capture of carriers at a defect's level", "host": "β-Si₃N₄", "formula": "Si3N4", "space_group": "P6_3/m", "defect": "Ti on a site of Si next to a vacancy of Si", "symbol": "Ti_Si–v_Si", "level": "(-1/-2)", "series": ["Capture at the levels of Ti_Si–v_Si in β-Si₃N₄", "Capture at the (-1/-2) level of Ti_Si in β-Si₃N₄, alone and with a neighbouring defect", "Capture at the (-1/-2) level of v_Si in β-Si₃N₄, alone and with a neighbouring defect"], "method": "Every value is calculated by DFT, and not measured, in our plane-wave PAW DFT code. Each is under its method's name: the screened hybrid HSE06; DD-r²SCAN, which is r²SCAN with a share of 1/ε∞ = 0.248 of unscreened exact exchange; the middle-range hybrid HISS; or plain r²SCAN, whose gap is too narrow. The cell has 168 sites, on r²SCAN's lattice, with one mean-value k-point and smooth cutoffs centred on 480 eV (HSE06 and HISS) and 510 eV (DD-r²SCAN and r²SCAN). Each charge's start came from a search of many sites, shapes and spins in r²SCAN and HSE06, on an earlier build, or from further HSE06 relaxations that bettered it. HSE06 relaxed those starts. To find two states that a downhill path joins, one charge's structure is then given the other charge and relaxed. Each method relaxed both states at those spins, and followed each along the line through the minima, with closed shells kept unpolarised. Lower electronic states were searched for at both minima's structures, and not at the other points. The points take a looser SCF tolerance than the default, which moved a test's energy by under 0.2 meV. Where the carrier leaves its orbital on the defect, the difference of the two curves is extended as a straight line. Levels have Kumagai and Oba's correction (Phys. Rev. B 89, 195205), and count from that method's own band edges. The ions beyond the cell are added, as a second vibration that a point charge displaces, to the relaxation energies, Huang–Rhys factors, light, barriers and cross-sections. Cross-sections follow Alkauskas, Yan and Van de Walle (Phys. Rev. B 90, 075202), on each method's anharmonic curves. All take HSE06's electron–phonon coupling with the bands within 26 meV of the edge, uncorrected for the cell's charge, and a point charge's Sommerfeld factor at HSE06's harmonic mean mass. That analysis is by our own code. There is no spin–orbit coupling, dispersion term, vibrational entropy or narrowing of the gap by vibrations.", "lab_check": {"result": "This kind missed most of the marks that were set before it was compared with measurements. Only its levels passed. The figures are HSE06's, mostly for Si, Ge and GaN, and no gate oxide or silicon nitride was checked.", "levels": "Passed in HSE06 and DD-r²SCAN, and missed in the other two. 55 of 57 were found, and missed by 0.13 eV on average (10% of the gap), and by up to 0.67. DD-r²SCAN's missed by 0.13, HISS's by 0.18 and r²SCAN's by 0.28. Differences within a host missed by 0.14 eV, which is 90% of their mean size, though those over 0.2 eV had the right sign in 93% of pairs. The only three in oxides (Ga₂O₃ and ZnO) were all about 0.4 eV too shallow (34 to 71% of their depth). HSE06's gaps of GaN and AlN are 8% too narrow, and the other hybrids' 5 to 16% too wide. Oxides' gaps may be further off.", "relaxation_energies": "Missed. 20 were too large by 0.17 eV on average (53% of the measured mean), as an offset and not a factor, and the other hybrids' were larger still. In GaN about 0.07 eV of that comes from how the measured ones are defined. Changes within a host were good to 28%, and those over 0.1 eV had the right sign in 96% of pairs. Ten phonon energies were 37% too low, largely as they leave out the ions beyond the cell.", "light": "Missed. All 16 energies were too low, by 0.45 eV on average (17%; DD-r²SCAN's missed by 12% and HISS's by 11%) and by up to 1.3 in ZnO, though changes over 0.2 eV within a host all had the right sign. Ten widths in GaN were within 11% on average, but their order was unreliable.", "cross_sections": "Missed badly. 30 of 44 got a value. The 16 that release under three times their relaxation energy were off by a median factor of 10, and by up to 10⁵. The other 14 were off by a median factor of about 6,000, and by up to 10¹⁰ or more, nearly all too low, as were all 7 at attractive centres.", "barriers": "Missed. The cross-sections' own had a value for only 11, which missed by 0.02 eV on average, or as much as their size. Of the 16 classical barriers on the curves, 8 were under 0.1 eV, and the rest were 0.12 to 2.3 eV. So a high barrier or a small cross-section here doesn't show that the real capture is slow."}, "known_error": "A random sample, of 69 levels of 25 defects, was repeated in HSE06 in a cell about twice as large, at one k-point. In gaps over 2 eV the levels moved by 0.3% of the gap on average, the relaxation energies by 1.5% of their mean and the barriers by 5% of theirs. In narrower gaps those were 1.3%, 7% and 27%, the last mostly in a few cases. Cross-sections typically moved under twofold, but at worst by over 10⁵ (in Ge). By the later, fuller set of those repeats, about one in nine distances between the minima, and one in seven Huang–Rhys factors, moved by 10% or more. Searching 26 crossings in all coordinates changed their barriers by about 20% of their mean, and lowered 5 by over 0.1 eV. In a small cell, VASP's HSE06 repeated 172 sums of the two relaxation energies to 0.3% of their mean in the wider gaps, and to 0.5% in the narrower. In one more it ended in another electronic state, and was 55% higher. A barrier that rests on an extended curve is rough. Searching 61 defects again, with three times the random moves, found a lower state at 7 of their 183 stable charges (4%).", "definitions": "Q is the mass-weighted distance along the straight line from the higher charge's minimum (x = 0) to the lower's (x = 1). A charge's relaxation energy is its energy at the other's structure above its own minimum. Its phonon energy is from the cell's curvature along Q about that minimum, and its Huang–Rhys factor counts the phonons in its relaxation. A barrier on the curves is the least classical energy at which the two states meet, with the carrier at its band's edge. Tunnelling or a crossing off the line can make a real activation energy far lower, and a repulsive centre's field adds to it. Marcus's is (released − λ)²/4λ, for the mean relaxation energy λ, where the two are within twofold. A capture is inverted if it releases more than the final charge's relaxation energy. Light's energies are vertical ones, between the level and that band's edge. They're given where they lie in the gap and both charges keep the carrier on the defect, and don't show that it glows. A width is at half height, for a Gaussian. It takes one vibration along the line for all those in the cell, and so is narrower than they would give wherever soft and stiff ones both take part. A cross-section is for direct capture by many phonons alone, into one final structure, and is the coefficient over √(3kT/m), with the density-of-states mass. It leaves out capture through excited or hydrogen-like states, other vibrations, Auger capture and light, so a real one can be far larger. The carrier is taken to be in its band, though many oxides trap holes by themselves. A host's atom between the sites, with an empty site beside it, has sometimes just swung aside by about 1 Å, with its bonds whole. A small v is a vacancy.", "notes_with_values_in_HSE06_unless_they_name_another_method": ["Some of these results are doubtful; see the notes after them."], "band_gap_eV": {"HSE06": 5.77, "DD-r²SCAN": 6.95, "HISS": 6.62, "r²SCAN": 4.99}, "level_above_valence_band_eV": {"HSE06": 1.61, "DD-r²SCAN": 2.21, "HISS": 2.14, "r²SCAN": 1.04}, "distance_between_the_minima_u½Å": {"HSE06": 0.96, "DD-r²SCAN": 0.97, "HISS": 0.98, "r²SCAN": 0.8}, "longest_move_of_an_atom_Å": {"HSE06": 0.1, "DD-r²SCAN": 0.1, "HISS": 0.1, "r²SCAN": 0.07}, "part_of_each_relaxation_energy_from_ions_beyond_the_cell_eV": 0.21, "states": [{"charge": -1, "net_spin_μB": 1, "structure_in_HSE06": "One N lies between the sites, with 1 N at 1.47 Å, 1 Si at 1.76 Å and 1 Ti at 1.82 Å. One Ti lies 0.94 Å from a 4-fold site of Si, with 5 N at 1.82 to 2.60 Å. A 4-fold site of Si is empty, 2.86 Å from the N and 2.24 Å from the Ti. A 3-fold site of N is empty, 1.14 Å from the N and 1.52 Å from the Ti. The two empty sites are 1.73 Å apart. Those two atoms are 1.82 Å apart.", "relaxation_energy_eV": {"HSE06": 0.68, "DD-r²SCAN": 0.89, "HISS": 0.95, "r²SCAN": 0.39}, "phonon_energy_meV": {"HSE06": 73, "DD-r²SCAN": 77, "HISS": 79, "r²SCAN": 55}, "Huang_Rhys_factor": {"HSE06": 8.1, "DD-r²SCAN": 10.0, "HISS": 11.0, "r²SCAN": 4.9}}, {"charge": -2, "net_spin_μB": 0, "structure_in_HSE06": "One N lies between the sites, with 1 N at 1.47 Å, 1 Si at 1.76 Å and 1 Ti at 1.83 Å. One Ti lies 0.96 Å from a 4-fold site of Si, with 5 N at 1.83 to 2.63 Å. A 4-fold site of Si is empty, 2.86 Å from the N and 2.22 Å from the Ti. A 3-fold site of N is empty, 1.14 Å from the N and 1.51 Å from the Ti. The two empty sites are 1.73 Å apart. Those two atoms are 1.83 Å apart.", "relaxation_energy_eV": {"HSE06": 0.9, "DD-r²SCAN": 0.96, "HISS": 1.0, "r²SCAN": 0.67}, "phonon_energy_meV": {"HSE06": 82, "DD-r²SCAN": 86, "HISS": 87, "r²SCAN": 81}, "Huang_Rhys_factor": {"HSE06": 10.0, "DD-r²SCAN": 10.0, "HISS": 11.0, "r²SCAN": 7.4}}], "electron_capture": {"reaction": "Ti_Si–v_Si(-1) + e⁻ → Ti_Si–v_Si(-2)", "centre": "repulsive", "energy_released_eV": {"HSE06": 4.16, "DD-r²SCAN": 4.74, "HISS": 4.49, "r²SCAN": 3.94}, "barrier_rests_on_an_extended_curve_in": "r²SCAN", "barrier_on_the_curves_eV": {"HSE06": "over 2.5", "DD-r²SCAN": "over 2.5", "HISS": "over 2.5", "r²SCAN": "over 2.5"}, "Marcus's_barrier_eV": {"HSE06": "over 2.5", "DD-r²SCAN": "over 2.5", "HISS": "over 2.5", "r²SCAN": "over 2.5"}, "emitted_light_eV": {"HSE06": 3.26, "DD-r²SCAN": 3.78, "HISS": 3.49, "r²SCAN": 3.27}, "its_width_at_0_K_eV": {"HSE06": 0.67, "DD-r²SCAN": 0.7, "HISS": 0.71, "r²SCAN": 0.65}, "absorbed_light_that_frees_the_carrier_eV": {"HSE06": 4.84, "DD-r²SCAN": 5.62, "HISS": 5.44, "r²SCAN": 4.33}, "doubts_on_the_cross_section": "In HSE06 the capture releases over three times its relaxation energy, where one vibration gives far too little, and other routes usually take over.", "direct_multiphonon_cross_section_at_300_K_cm²": {"HSE06": "under 1e-24", "DD-r²SCAN": "under 1e-24", "HISS": "under 1e-24", "r²SCAN": "under 1e-24"}, "in_HSE06": {"coupling_eV_per_u½Å": 0.016, "coupling_taken_at": "Ti_Si–v_Si(-2)", "Sommerfeld_factor_at_300_K": 0.0019}}, "hole_capture": {"reaction": "Ti_Si–v_Si(-2) + h⁺ → Ti_Si–v_Si(-1)", "centre": "attractive", "energy_released_eV": {"HSE06": 1.61, "DD-r²SCAN": 2.21, "HISS": 2.14, "r²SCAN": 1.04}, "barrier_rests_on_an_extended_curve_in": "DD-r²SCAN, HISS and r²SCAN", "barrier_on_the_curves_eV": {"HSE06": "not found, as the level stops moving"}, "Marcus's_barrier_eV": {"HSE06": 0.21, "DD-r²SCAN": 0.45, "HISS": 0.35, "r²SCAN": 0.12}, "emitted_light_eV": {"HSE06": 0.92, "DD-r²SCAN": 1.33, "HISS": 1.19, "r²SCAN": 0.66}, "its_width_at_0_K_eV": {"HSE06": 0.45, "DD-r²SCAN": 0.61, "HISS": 0.68, "r²SCAN": 0.43}, "absorbed_light_that_frees_the_carrier_eV": {"HSE06": 2.51, "DD-r²SCAN": 3.17, "HISS": 3.13, "r²SCAN": 1.72}, "doubts_on_the_cross_section": "An attractive centre often captures much faster through its hydrogen-like states.", "direct_multiphonon_cross_section_at_300_K_cm²": {"DD-r²SCAN": 2.4e-16, "HISS": 2.3e-15, "r²SCAN": 1.1e-14}, "its_range_among_the_hybrids_in_decades": 1.0, "in_HSE06": {"coupling_eV_per_u½Å": 0.081, "coupling_taken_at": "Ti_Si–v_Si(-1)", "Sommerfeld_factor_at_300_K": 41.0}}, "agreement_between_methods": {"the_level_lies": {"in the gap's lower half": "HSE06, DD-r²SCAN, HISS and r²SCAN"}, "the_lower_barrier_on_the_curves_is": {"the hole's": "DD-r²SCAN, HISS and r²SCAN"}, "the_electron's_capture_is": {"inverted": "HSE06, DD-r²SCAN, HISS and r²SCAN"}, "the_hole's_capture_is": {"inverted": "HSE06, DD-r²SCAN, HISS and r²SCAN"}, "range_of_λ_among_the_hybrids_as_percent_of_its_mean": 20}, "atoms_in_HSE06": {"orbital_that_takes_the_carrier": "By Löwdin's projections at x = 0.5 and one k-point, which can make like atoms differ, it has 68% on N5 (mostly p), and 3% on the half of the atoms that is furthest from the defect.", "bonds_and_near_distances_that_change_most_Å_from_-1_to_-2": ["N5–Si3 1.724 → 1.629", "Si2–N5 1.706 → 1.617", "Si2–N9 1.735 → 1.770", "N5–N3 3.069 → 3.102", "N8–Si3 1.721 → 1.754", "Si3–N11 1.748 → 1.780", "Si2–N12 1.742 → 1.773", "N4–N3 3.072 → 3.102"], "columns": "atom | place at x = 0, in Å from the defect's middle | move to x = 1, in Å | moments at x = 0 and 1, in μB | Bader charges likewise", "nearest_atoms": ["N1 | 1.20 -0.57 -0.01 | 0.00 0.00 0.01 | 0.00 0.00 | -1.23 -1.24", "Ti1 | -0.59 -0.94 0.01 | -0.01 0.02 -0.01 | 0.00 0.00 | 2.15 2.15", "N2 | 1.83 -1.89 0.00 | 0.01 0.00 0.00 | 0.00 0.00 | -1.58 -1.58", "Si1 | 2.22 0.87 0.00 | -0.01 0.00 0.00 | 0.00 0.00 | 3.17 3.17", "N3 | -2.33 0.04 -0.01 | -0.02 -0.02 0.01 | 0.02 0.00 | -2.19 -2.19", "N4 | -0.90 2.27 1.55 | 0.00 0.01 0.01 | 0.00 0.00 | -2.31 -2.31", "N5 | -0.91 2.27 -1.55 | 0.02 0.00 0.00 | 0.70 0.00 | -1.67 -2.31", "N6 | -0.78 -1.99 1.57 | 0.00 0.01 -0.01 | 0.00 0.00 | -2.13 -2.14", "N7 | -0.78 -1.98 -1.56 | 0.00 0.00 0.00 | 0.00 0.00 | -2.14 -2.14", "Si2 | -0.99 1.27 -2.93 | 0.00 0.05 0.07 | 0.06 0.00 | 3.18 3.18", "Si3 | -1.20 3.97 -1.45 | 0.01 -0.10 0.00 | 0.05 0.00 | 3.18 3.18", "N8 | -2.04 4.38 -0.01 | 0.02 0.03 0.01 | 0.02 0.00 | -2.38 -2.40", "N9 | -2.41 0.27 -2.90 | 0.01 -0.03 -0.01 | 0.02 0.00 | -2.38 -2.40", "N10 | 1.76 2.63 -2.91 | 0.07 0.00 -0.02 | 0.03 0.00 | -2.38 -2.40", "N11 | -2.05 4.42 -2.91 | 0.01 0.02 0.00 | 0.01 0.00 | -2.39 -2.40", "N12 | -1.02 2.21 -4.39 | -0.01 -0.01 0.00 | 0.00 0.00 | -2.40 -2.40"]}, "curves_in_HSE06": {"columns": "x | Q in u½Å | the cell's energy in eV above its own minimum, of Ti_Si–v_Si(-1) | of Ti_Si–v_Si(-2). Brackets mark a point that the curve leaves out, as one charge's electrons are changing their state there or before it, and a dash one that wasn't obtained.", "points": ["-2.19 | -2.11 | 2.583 | 5.904", "-1.58 | -1.52 | 1.387 | 4.074", "-1.02 | -0.98 | 0.591 | 2.607", "-0.49 | -0.47 | 0.138 | 1.477", "0.00 | 0.00 | 0.000 | 0.695", "0.25 | 0.24 | 0.037 | 0.399", "0.50 | 0.48 | 0.147 | 0.181", "0.75 | 0.72 | 0.314 | 0.046", "1.00 | 0.96 | 0.477 | 0.000", "1.44 | 1.39 | 0.761 | 0.149", "1.87 | 1.80 | (1.275) | 0.613", "2.30 | 2.22 | – | 1.414", "2.74 | 2.64 | – | 2.617"]}, "host_crystal": {"primitive_cell_Å": ["0.0000 0.0000 -2.9061", "3.8027 -6.5865 0.0000", "-7.6055 0.0000 0.0000"], "supercell_matrix": [[0, 2, 1], [0, 1, -1], [-4, -1, 0]], "nearest_image_Å": 13.2, "means_over_directions_in_r²SCAN": {"optical_permittivity": 4.02, "static_permittivity": 7.75, "mean_longitudinal_optical_phonon_meV": 130}, "masses_of_one_band_and_valley_in_HSE06": {"electron": {"density_of_states": 0.71, "harmonic_mean": 0.47}, "hole": {"density_of_states": 1.0, "harmonic_mean": 0.96}}}, "notes_on_the_results": {"notes_with_values_in_HSE06_unless_they_name_another_method": ["In HSE06 the level stops moving along the line before it reaches the valence band. An excited state, which an extended curve may follow, or other motions could still take it there, so this doesn't show that holes are captured slowly.", "In HSE06 the carrier moves to other atoms on the way to the valence band, and the curves follow it. Its first orbital might still reach the band."]}, "run_times": ["HSE06 relaxation and search for lower electronic states in our DFT code, 3 runs (167 atoms): 24 to 28 s each on one H100.", "HSE06 in our DFT code: both charges' relaxations, the points of both curves, and the searches for lower electronic states (167 atoms): 166 s on one H100.", "HSE06 relaxation of the perfect supercell, and band edges in the primitive cell, in our DFT code (168 atoms): 27 s on one H200.", "HSE06 electron–phonon couplings with the band edges in our DFT code (167 atoms): 106 s on one H100.", "DD-r²SCAN in our DFT code: both charges' relaxations, the points of both curves, and the searches for lower electronic states (167 atoms): 199 s on one H100.", "DD-r²SCAN relaxation of the perfect supercell, and band edges in the primitive cell, in our DFT code (168 atoms): 17 s on one H200.", "HISS in our DFT code: both charges' relaxations, the points of both curves, and the searches for lower electronic states (167 atoms): 246 s on one H100.", "HISS relaxation of the perfect supercell, and band edges in the primitive cell, in our DFT code (168 atoms): 37 s on one H200.", "r²SCAN in our DFT code: both charges' relaxations, the points of both curves, and the searches for lower electronic states (167 atoms): 630 s on 32 vCPUs (AMD EPYC 9755).", "r²SCAN relaxation of the perfect supercell, and band edges in the primitive cell, in our DFT code (168 atoms): 12 s on 32 vCPUs (AMD EPYC)."]}